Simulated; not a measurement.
{"formula": "C6H26As2Mn3N8S6", "space_group": "P-1", "property": "dielectric response", "method": {"name": "r²SCAN+rVV10 finite displacements for the vibrations and the Born charges, by forces and Berry phases, and HSE06 perturbation theory for the electronic permittivity, at 0 K, in its magnetic order", "program": "dft", "known_error": "In our tests of this method on magnetic insulators in which HSE06 gave a value, most of them with a U, the electronic permittivity was typically 5% from the measured one (12 crystals, whose mean errors reached 10%), and the static one typically 7% (15, many measured at room temperature, whose mean errors reached 21%), but no tested crystal was molecular or hydrogen-bonded."}, "notes": ["Perturbation theory here doesn't take r²SCAN with spin, so the electronic permittivity is HSE06's, on the same structure.", "Harmonic stretches of bonds to H lie several per cent above the real ones.", "Any group that turns in the real crystal, and would add to the static permittivity, is held here in one orientation.", "The indices and the reflectance, at normal incidence, hold well below the gap and above the vibrations, and the polarisability is by Clausius and Mossotti's relation. A single permittivity is a mean over directions, and the single index and the reflectance follow from the mean electronic permittivity. The principal indices are listed lowest first, and the birefringence is their spread.", "Tensors have x along a and y in the plane of a and b, and a Born tensor is that of the atom at its site's listed position, with a row for each direction of the field. An element's sites are numbered in the structure's order.", "The listed frequencies are harmonic, at Γ and transverse, with each degenerate set given once. Stability away from Γ wasn't calculated.", "The remaining notes are on the crystal's structure and ground state.", "Without a U, the gap in r²SCAN+rVV10 of a compound with moments on an open d shell can be several times too narrow.", "r²SCAN+rVV10 can choose the wrong magnetic order, or give one to a crystal that really has none."], "caution": "The crystal's structure or ground state is in some doubt; see the notes after the results.", "values": {"static_permittivity": 6.53, "electronic_permittivity": 3.57, "ionic_permittivity": 2.96, "refractive_index": 1.89, "principal_refractive_indices": [1.817, 1.9, 1.947], "birefringence": 0.131, "reflectance_below_the_gap": 0.095, "electronic_polarisability_Å3_per_formula_unit": 59.3, "static_permittivity_tensor": [[5.25, 0, -1.05], [0, 6.72, 0.97], [-1.05, 0.97, 7.61]], "electronic_permittivity_tensor": [[3.34, 0, -0.11], [0, 3.76, 0.07], [-0.11, 0.07, 3.6]], "born_charges_e": [{"site": "Mn1", "mean": 2.03, "tensor": [[2.63, 0.4, -0.52], [0.76, 1.92, -0.37], [-0.83, -0.15, 1.55]]}, {"site": "Mn2", "mean": 2.08, "tensor": [[1.7, -0.34, -0.28], [-0.48, 3.03, 0.75], [-0.39, 0.63, 1.5]]}, {"site": "Mn3", "mean": 2.39, "tensor": [[1.96, -0.46, -0.15], [-0.44, 2.13, 0.66], [-0.09, 0.12, 3.08]]}, {"site": "C1", "mean": 0.39, "tensor": [[0.4, 0.16, -0.3], [0.08, 0.32, -0.16], [-0.08, -0.15, 0.44]]}, {"site": "C2", "mean": 0.38, "tensor": [[0.16, -0.07, 0.13], [0.01, 0.67, 0.09], [0.07, -0.02, 0.31]]}, {"site": "C3", "mean": 0.35, "tensor": [[0.53, -0.02, 0.24], [-0.2, 0.21, 0.01], [0.3, 0.02, 0.3]]}, {"site": "As", "mean": 1.32, "tensor": [[0.36, -0.1, 0.16], [-0.06, 2.26, -0.14], [0.3, 0.12, 1.33]]}, {"site": "N1", "mean": -0.66, "tensor": [[-0.84, -0.04, 0.07], [-0.16, -0.73, 0.23], [-0.09, 0.2, -0.42]]}, {"site": "N2", "mean": -0.56, "tensor": [[-0.71, -0.25, 0.05], [-0.29, -0.66, 0.3], [0.12, 0.02, -0.3]]}, {"site": "N3", "mean": -1.06, "tensor": [[-1.33, 0.05, 0.02], [0.11, -0.83, 0.06], [-0.06, 0.12, -1.0]]}, {"site": "N4", "mean": -1.15, "tensor": [[-1.02, -0.02, 0.13], [-0.11, -1.11, 0.11], [0.19, 0.02, -1.33]]}, {"site": "H1", "mean": 0.33, "tensor": [[0.61, 0.04, -0.13], [0.04, 0.2, -0.06], [-0.06, 0.02, 0.18]]}, {"site": "H2", "mean": 0.01, "tensor": [[0.06, 0.04, 0.02], [0.04, 0.07, 0.02], [0, -0.06, -0.11]]}, {"site": "H3", "mean": -0.02, "tensor": [[-0.08, 0.01, -0.06], [0.02, -0.03, 0.03], [-0.04, 0.02, 0.06]]}, {"site": "H4", "mean": -0.02, "tensor": [[0.07, -0.01, 0.08], [0.03, 0.02, -0.06], [0.09, 0, -0.16]]}, {"site": "H5", "mean": -0.02, "tensor": [[0.04, 0.02, 0], [0.02, -0.2, -0.09], [0.01, -0.02, 0.11]]}, {"site": "H6", "mean": 0.33, "tensor": [[0.53, 0.03, -0.04], [0.01, 0.28, -0.24], [-0.01, -0.2, 0.16]]}, {"site": "H7", "mean": 0.37, "tensor": [[0.43, -0.16, 0.19], [-0.18, 0.11, 0.02], [0.07, 0.08, 0.57]]}, {"site": "H8", "mean": 0.38, "tensor": [[0.27, 0.13, 0.01], [0.19, 0.59, -0.26], [-0.02, -0.12, 0.28]]}, {"site": "H9", "mean": -0.06, "tensor": [[0.01, 0.06, -0.04], [0.05, -0.33, -0.03], [-0.06, 0.1, 0.13]]}, {"site": "H10", "mean": 0.22, "tensor": [[0.25, 0.21, 0.01], [0.22, 0.18, -0.03], [0.04, -0.01, 0.24]]}, {"site": "H11", "mean": 0.01, "tensor": [[0.1, 0.01, 0], [-0.03, 0.17, -0.03], [0.02, -0.07, -0.25]]}, {"site": "H12", "mean": 0.47, "tensor": [[0.46, 0.17, -0.36], [0.34, 0.51, -0.29], [-0.43, -0.18, 0.45]]}, {"site": "H13", "mean": 0.4, "tensor": [[0.1, 0.01, -0.16], [0, 0.25, 0.23], [-0.18, 0.21, 0.86]]}, {"site": "S1", "mean": -1.48, "tensor": [[-1.25, 0.03, 0.09], [0, -1.48, -0.06], [0.35, -0.16, -1.72]]}, {"site": "S2", "mean": -1.6, "tensor": [[-1.09, 0.14, 0.1], [0.71, -2.15, 0.36], [0.05, 0.24, -1.57]]}, {"site": "S3", "mean": -1.57, "tensor": [[-1.23, -0.23, 0.26], [-0.76, -1.86, -0.52], [0.05, -0.5, -1.62]]}], "infrared_active_frequencies_cm-1": [53, 63, 70, 73, 77, 81, 93, 106, 110, 114, 115, 132, 144, 160, 175, 188, 196, 211, 227, 236, 240, 248, 261, 267, 295, 308, 334, 337, 351, 360, 375, 387, 440, 500, 524, 637, 658, 772, 841, 901, 937, 966, 1008, 1060, 1076, 1098, 1103, 1110, 1136, 1174, 1287, 1297, 1314, 1337, 1355, 1368, 1379, 1411, 1465, 1475, 1484, 1509, 1611, 1617, 1635, 2975, 2988, 3011, 3028, 3050, 3065, 3277, 3317, 3340, 3345, 3348, 3419, 3457], "permittivity_that_each_adds": [0.09, 0.02, 0.83, 0.07, 0.03, 0.05, 0.01, 0.04, 0.07, 0.05, 0.09, 0.03, 0.26, 0.08, 0.03, 0.12, 0.1, 0.06, 0.09, 0.04, 0.07, 0.02, 0.06, 0.13, 0.03, 0.04, 0.07, 0.08, 0.07, 0.01, 0.01, 0.0, 0.0, 0.05, 0.01, 0.01, 0.02, 0.0, 0.0, 0.0, 0.01, 0.02, 0.0, 0.0, 0.0, 0.02, 0.0, 0.01, 0.0, 0.0, 0.0, 0.0, 0.0, 0.0, 0.0, 0.0, 0.0, 0.0, 0.0, 0.0, 0.0, 0.0, 0.0, 0.0, 0.0, 0.0, 0.0, 0.0, 0.0, 0.0, 0.0, 0.0, 0.0, 0.01, 0.0, 0.0, 0.0, 0.0], "other_optical_frequencies_cm-1": [51, 83, 87, 99, 114, 128, 130, 155, 171, 173, 178, 189, 201, 214, 222, 250, 256, 272, 280, 311, 319, 331, 336, 352, 381, 481, 504, 597, 635, 653, 827, 900, 939, 958, 992, 1011, 1063, 1089, 1098, 1099, 1109, 1120, 1163, 1255, 1288, 1304, 1335, 1357, 1369, 1382, 1407, 1412, 1465, 1466, 1476, 1500, 1610, 1630, 1642, 2975, 2988, 2999, 3028, 3041, 3051, 3287, 3318, 3329, 3347, 3348, 3419, 3456], "highest_polar_longitudinal_frequency_cm-1": 3458}, "structure": {"cell": {"a": 7.681, "b": 7.938, "c": 9.897, "alpha": 74.47, "beta": 70.98, "gamma": 74.62}, "sites": [["Mn", "1a", 0, 0, 0], ["Mn", "1c", 0, 0.5, 0], ["Mn", "1f", 0.5, 0, 0.5], ["C", "2i", 0.0941, 0.97, 0.5179], ["C", "2i", 0.1613, 0.2741, 0.4409], ["C", "2i", 0.3242, 0.3715, 0.3749], ["As", "2i", 0.3777, 0.2, 0.8599], ["N", "2i", 0.1436, 0.7492, 0.1206], ["N", "2i", 0.2236, 0.6155, 0.0326], ["N", "2i", 0.2304, 0.0846, 0.4318], ["N", "2i", 0.4686, 0.2941, 0.4538], ["H", "2i", 0.0418, 0.6997, 0.2073], ["H", "2i", 0.0739, 0.9645, 0.6337], ["H", "2i", 0.0519, 0.3384, 0.3846], ["H", "2i", 0.1028, 0.2817, 0.5564], ["H", "2i", 0.1588, 0.8353, 0.4978], ["H", "2i", 0.2429, 0.7774, 0.1547], ["H", "2i", 0.2631, 0.0777, 0.3242], ["H", "2i", 0.2936, 0.678, 0.9326], ["H", "2i", 0.2723, 0.5142, 0.3756], ["H", "2i", 0.3172, 0.5155, 0.0752], ["H", "2i", 0.3891, 0.3551, 0.2617], ["H", "2i", 0.4144, 0.6533, 0.6057], ["H", "2i", 0.4195, 0.3398, 0.5496], ["S", "2i", 0.1723, 0.1783, 0.0844], ["S", "2i", 0.2171, 0.4554, 0.7532], ["S", "2i", 0.3072, 0.9897, 0.7831]], "relaxed_in": "r²SCAN+rVV10", "starting_structure": "a measured one from the Crystallography Open Database"}, "ground_state": {"method": "r²SCAN+rVV10", "program": "dft", "energy_above_hull_meV_per_atom": 116, "magnetic_order": "ferrimagnetic", "kind_of_order_is_decided_in_this_method": false}, "notes_on_the_results": {"notes": ["Of the 2.96 that the ions add to the mean permittivity, 0.83 comes from the vibration at 70 cm⁻¹ (kinetic energy 73% Mn) and 0.26 from that at 144 cm⁻¹ (31% Mn, 30% N, 20% S and 11% As). The polar vibrations' mean frequency, weighted by what each adds and taken over inverse squares, is 105 cm⁻¹. That leaves out those under 63 cm⁻¹, which together add only 0.09.", "The lowest optical vibration's kinetic energy is 50% As and 38% S, and the highest one's 92% H.", "The structure's symmetry forbids piezoelectricity.", "For comparison, the crystal was relaxed again and calculated wholly in PBEsol, with a U of 3.9 eV on Mn, without dispersion forces. Its volume there is 2.1% larger. Its gap on the k-mesh is then 2.10 eV. That gives a mean electronic permittivity of 3.87 and a static one of 6.53, with the lowest vibration at 47 cm⁻¹. That relaxation, and any run in PBEsol with phonons or Berry phases, count in this record's times, but not in its values.", "The remaining notes are on the crystal's structure and ground state.", "The magnetic order is undecided, since the lowest states are too close to rank with confidence.", "The gap depends on the order: in r²SCAN+rVV10 and on the same k-points, another state, with opposed spins and no net moment, has a gap that is 0.11 eV wider."]}, "run_times": {"this_property": ["r²SCAN+rVV10 finite-difference Γ-point phonons with their ground state (51 atoms, 36 k-points, spin-polarised): 2.3 h on 16 vCPUs (Intel Xeon).", "r²SCAN+rVV10 single point with Berry-phase polarisation, 154 runs (51 atoms, 48 k-points, spin-polarised): 24 s to 2.5 min each on 16 vCPUs, summing to 2.3 h.", "HSE06 single point (51 atoms, 12 k-points, spin-polarised): 96 s on 16 vCPUs (Intel Xeon).", "HSE06 DFPT permittivity and Born charges with their ground state (51 atoms, 12 k-points, further k-points of its own for the field's response, spin-polarised): 14 min on 32 vCPUs (Intel Xeon).", "PBEsol+U single point, 2 runs (51 atoms, spin-polarised): 7 s (18 k-points) and 29 s (75 k-points) on 16 vCPUs.", "PBEsol+U relaxation (51 atoms, 18 k-points, spin-polarised, 9 steps): 84 s on 16 vCPUs (Intel Xeon).", "PBEsol+U single point with band energies, 3 runs (51 atoms, 75 k-points, spin-polarised): from 40 s (bands at 15 k-points) to 77 s (bands at 95 k-points) on 16 vCPUs (Intel Xeon), summing to 2.9 min.", "PBEsol+U DFPT Γ-point phonons, permittivity and Born charges with their ground state (51 atoms, 36 k-points, further k-points of its own for the field's response, spin-polarised): 11 min on 16 vCPUs (Intel Xeon).", "Together these used 86 vCPU-hours."]}}